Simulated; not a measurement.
{"formula": "Rb3Sc3SnSe8", "space_group": "R-3m", "property": "Mössbauer parameters", "of": {"nucleus": "119Sn"}, "method": {"name": "r²SCAN+rVV10", "program": "dft", "known_error": "In our tests its isomer shifts missed 27 measured ones by 0.12 mm/s on average, and its splittings were typically a quarter off, and too large for tin(II)."}, "notes": ["The parameters are for atoms at rest. Velocities are for the γ ray of 23.87 keV. The splitting has the sign of eQVzz, for the excited level's tabulated quadrupole moment Q of −132 mb (Stone, IAEA, INDC(NDS)-0833, 2021).", "The isomer shift is against CaSnO₃ or SnO₂, from the density at the nucleus by a straight line that is fitted to the measured shifts of 27 sites. How well it ranks similar crystals hasn't been tested.", "Spin–orbit coupling is left out, which can move the gradients at and beside Sn. In our tests it moved some heavy elements' by next to nothing, and Bi's in Bi₂Se₃ by over half.", "The remaining notes are on the crystal's structure and ground state.", "With spin–orbit coupling a gap in r²SCAN+rVV10 is usually too narrow, so it needn't be nearer the real one than the gap without."], "caution": "The crystal's structure or ground state is in some doubt; see the notes after the results.", "structure": {"cell": {"a": 7.881, "c": 24.044}, "sites": [["Rb", "9d", 0.5, 0, 0.5], ["Sc", "9e", 0.5, 0, 0], ["Sn", "3a", 0, 0, 0], ["Se", "6c", 0, 0, 0.2713], ["Se", "18h", 0.1662, 0.8338, 0.604]], "relaxed_in": "r²SCAN+rVV10", "starting_structure": "a calculated one from the Alexandria database"}, "values": {"sites": {"Sn": {"isomer_shift_mm_per_s": 1.38, "quadrupole_splitting_mm_per_s": 0.14, "Vzz_1e21_V_per_m2": -1.64, "asymmetry": 0, "Vzz_axis": "along c"}}}, "ground_state": {"method": "r²SCAN+rVV10", "program": "dft", "energy_above_hull_meV_per_atom": 16, "magnetic_order": "none"}, "notes_on_the_results": {"notes": ["By Löwdin's projections, Sn's valence shell holds 1.25 s and 2.05 p electrons, of which the p orbital along the axis of Vzz holds 0.70 electrons, and the two across it 0.67 each on average. These counts move charge from anions to cations, so they compare only between sites with like neighbours, and to about 0.03 electron. In our tests an imbalance of under 0.2 electron followed the gradient poorly. In a few test crystals an s electron was worth about +3.6 mm/s of shift, and a p electron −0.4.", "The remaining notes are on the crystal's structure and ground state.", "In r²SCAN+rVV10, a gap as narrow as this crystal's is often half the real one, or less."]}, "run_times": {"this_property": ["r²SCAN+rVV10 single point with electric field gradients (15 atoms, 108 k-points): 38 s on 4 vCPUs (Intel Xeon).", "r²SCAN+rVV10 single point (15 atoms, 108 k-points): 56 s on 4 vCPUs (Intel Xeon).", "Together these used 6.3 vCPU-minutes."]}}